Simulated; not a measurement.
{"material": "amorphous SiO₂/largely crystalline HfO₂ with an oxide layer of 50% Mo and 50% Y", "family": "dipole layers between amorphous silica and largely crystalline hafnia", "design": {"dopant": "Y", "codopant": "Mo", "share": 50}, "added_cations_1e14_per_cm2": {"Mo": 3.63, "Y": 3.63}, "method": "Learned potentials made this structure. NEP89 quenched the two films, and PET-MAD relaxed them, and then, with every mass set to 25 u, melted the middle of the stack at 5000 K, held it at 3200 K for 4.5 ps, cooled it to 1400 K in 9 ps and then to 100 K, and relaxed it. r²SCAN at 500 eV (PAW, Γ point, dipole correction) then relaxed it for up to 12 steps, towards 0.12 eV/Å. Atoms tagged 0 stayed where the potentials put them, and those tagged 2 moved as one body. The undoped stacks' and crystalline oxides' values were calculated beforehand in the DFT code, with the same PAW files. A threshold shift is the vacuum step of a blank, which is the same stack with a layer of HfO₂, less this stack's.", "check_against_measurements": "This method missed its check: for six elements, differences between mean shifts were 0.32 V off, where 0.25 was allowed and predicting no change gives 0.44. That supports a large change's direction, and not its size. The other quantities are unchecked. No measured shift was compared for Mo. Measured with Y alone, in other stacks: −0.14 V for 0.1 nm of its oxide, and −0.22 V for 0.7 nm (Zheng et al., IEEE Transactions on Electron Devices, 2022).", "limits": "There is no silicon channel, gate metal or fixed charge, and the layer was put at the interface by hand. The potentials have no explicit long-range electrostatics. PET-MAD's energies favour large dipoles more than r²SCAN's do, so it probably exaggerates differences between layers. The slab's free faces can set its gap. The melt's height is fixed by an assumed volume for each oxide, which the added thickness mostly repeats.", "note": "This is one small glass. Its step scatters from glass to glass by 0.6 to 1.2 V, depending on the layer, so only the mean of many is a prediction. A state's shares are as the DFT code divides it among the atoms, and another division would give other shares.", "zero_of_the_shifts": "The blank only adds HfO₂ to HfO₂, which should shift nothing, yet its vacuum step lies 0.26 ± 0.05 V from that of the stack with no layer, for an unknown cause. So the zero of these shifts is unsure by about that much, and those from the blank were mostly more negative than the measured ones. This layer's mean shift is negative from the blank and positive from the stack with no layer, so the calculation doesn't show which way it moves a threshold.", "threshold_shift_of_all_cells_V": {"mean": -0.226, "standard_error": 0.074, "cells": 128, "mean_from_the_stack_with_no_layer": 0.039}, "r2SCAN": {"vacuum_step_hafnia_less_silica_eV": -2.076, "slab_gap_eV": 2.392, "highest_filled_state_shares": {"O": 0.94, "Si": 0.04, "Hf": 0.0, "Mo": 0.0, "Y": 0.01}, "lowest_empty_state_shares": {"O": 0.39, "Si": 0.0, "Hf": 0.04, "Mo": 0.56, "Y": 0.0}, "threshold_shift_V": 0.381, "largest_force_left_eV_per_angstrom": 0.207, "dopants": {"Mo": {"effective_coordination_number": 3.98, "oxygen_bond_angstrom": 1.786, "share_of_its_oxygens_on_Si": 0.28, "share_of_its_oxygens_on_Hf": 0.44}, "Y": {"effective_coordination_number": 5.14, "oxygen_bond_angstrom": 2.281, "share_of_its_oxygens_on_Si": 0.47, "share_of_its_oxygens_on_Hf": 0.37}}, "Si_O_Si_bridges": 42, "oxygens_on_one_Si": 12, "O_O_bonds": 0}, "structure_from_the_learned_potentials": {"cell_angstrom": [10.5, 10.5, 30.0], "elements": "O O O O O Si Si O O O O O O O Si O O Si O O O Si Si Si Si O O Si O O O Si O Si O O O O O O O Si O O O Si O Si O O Si Si O O Si O Si O O Si Si O O O Si O Si O O Si O Si O O O O Hf Hf O Hf Hf O O O O O O O O Hf O O Hf Hf O Hf O Hf Hf O O O Hf O Hf Hf O Hf O Hf O O O O Hf O Hf Hf O Hf O Hf O Hf O O O O O O O O O O O O O O O Hf Hf Hf O O Mo Y O O O O Y O O O O Mo O O O O O O O Y Mo Mo O O O Y", "tags": "00010000110000011110000101110100111110010010011010111110110100111001111021121221221111122221212221111121122211212212122211121112221211222121211211111111111111111111111111", "positions_angstrom": [[8.595, 2.858, 5.213], [7.49, 2.323, 7.524], [4.572, 2.184, 7.808], [4.681, 6.494, 11.701], [8.938, 7.068, 8.465], [7.246, 3.088, 6.114], [4.482, 1.883, 6.219], [7.182, 4.684, 6.397], [7.923, 3.1, 11.723], [4.683, 0.047, 9.475], [0.291, 10.341, 7.878], [3.583, 8.041, 5.761], [9.866, 8.601, 6.172], [5.073, 6.066, 6.326], [10.054, 2.414, 5.816], [10.168, 4.535, 11.591], [3.402, 4.177, 12.309], [4.695, 1.665, 9.351], [2.117, 0.034, 10.167], [5.875, 2.416, 5.535], [7.478, 7.368, 6.363], [3.532, 6.531, 6.365], [8.811, 2.454, 8.446], [4.128, 7.972, 11.994], [6.568, 6.095, 6.9], [8.942, 3.741, 9.362], [3.496, 8.401, 10.542], [2.563, 1.175, 11.268], [2.935, 6.519, 7.886], [3.555, 4.958, 9.798], [10.207, 0.818, 5.478], [3.209, 9.513, 6.349], [5.732, 4.296, 11.187], [0.908, 2.097, 15.786], [9.255, 9.478, 12.589], [1.266, 1.779, 12.075], [8.987, 1.145, 9.371], [2.65, 5.409, 5.552], [6.499, 6.269, 8.521], [6.125, 2.083, 10.003], [4.184, 0.282, 5.974], [2.167, 3.931, 6.093], [1.119, 5.789, 9.796], [8.343, 9.506, 7.99], [10.048, 2.59, 7.426], [7.721, 6.776, 9.551], [6.977, 0.199, 13.623], [9.527, 10.202, 8.888], [7.983, 5.62, 10.644], [0.786, 3.398, 5.389], [4.278, 4.979, 11.259], [9.152, 8.58, 11.282], [9.988, 9.362, 10.137], [5.222, 9.059, 12.503], [0.45, 5.969, 11.26], [2.064, 4.099, 7.727], [3.325, 9.648, 9.522], [3.55, 0.54, 12.363], [1.741, 9.798, 5.754], [8.72, 4.22, 10.867], [8.673, 8.107, 7.196], [3.147, 9.31, 7.951], [10.01, 7.209, 11.455], [3.082, 7.799, 13.247], [2.118, 6.704, 13.928], [3.262, 2.797, 5.688], [2.335, 5.307, 8.798], [7.727, 8.092, 10.553], [2.534, 5.397, 14.789], [6.313, 2.834, 11.432], [1.406, 5.971, 12.584], [0.245, 10.005, 6.288], [3.84, 2.686, 24.72], [4.901, 2.754, 20.981], [10.076, 7.912, 19.186], [1.399, 2.685, 24.781], [8.782, 0.865, 20.746], [2.548, 4.435, 24.355], [9.048, 7.934, 22.766], [0.947, 9.6, 19.389], [10.46, 6.184, 23.256], [9.089, 9.69, 24.716], [4.916, 9.696, 21.053], [10.122, 6.174, 21.106], [2.047, 7.887, 19.23], [4.799, 2.893, 17.294], [2.242, 0.92, 18.847], [9.088, 2.689, 24.719], [6.647, 2.687, 24.773], [2.547, 0.934, 24.354], [6.328, 0.937, 22.955], [7.622, 6.167, 20.937], [7.794, 4.436, 24.348], [3.43, 4.396, 20.686], [1.398, 9.683, 24.779], [10.461, 2.686, 23.25], [9.051, 0.943, 22.763], [0.836, 2.685, 19.314], [3.588, 0.95, 20.599], [5.063, 0.951, 19.1], [2.103, 4.366, 18.836], [0.856, 9.323, 17.281], [2.547, 7.933, 24.356], [5.487, 7.857, 15.076], [0.827, 6.17, 19.442], [5.21, 6.187, 23.246], [6.324, 4.437, 22.956], [7.795, 7.936, 24.348], [3.18, 7.445, 16.529], [5.942, 2.955, 19.029], [3.8, 0.937, 22.769], [7.593, 9.751, 20.775], [6.648, 6.187, 24.772], [3.841, 9.689, 24.726], [8.705, 7.909, 20.638], [3.799, 7.941, 22.769], [3.448, 7.913, 20.701], [7.797, 0.937, 24.346], [1.076, 0.936, 22.965], [10.463, 9.684, 23.249], [0.759, 6.28, 17.314], [8.664, 4.376, 20.614], [2.328, 2.642, 20.762], [5.21, 2.686, 23.247], [7.613, 2.442, 20.377], [10.099, 4.381, 19.224], [10.155, 2.618, 21.075], [1.074, 4.437, 22.969], [1.4, 6.184, 24.787], [3.843, 6.187, 24.723], [10.195, 9.687, 21.09], [6.648, 9.687, 24.774], [8.826, 0.74, 15.704], [2.404, 9.765, 20.84], [9.045, 4.442, 22.764], [3.796, 4.441, 22.766], [9.089, 6.186, 24.728], [7.771, 10.496, 18.227], [1.076, 7.931, 22.967], [6.077, 9.54, 19.297], [5.209, 9.688, 23.25], [6.111, 6.221, 19.468], [2.327, 6.086, 20.879], [6.326, 7.938, 22.957], [4.884, 7.8, 16.647], [3.403, 4.634, 16.952], [9.193, 7.893, 16.292], [5.61, 2.048, 12.628], [7.226, 4.55, 19.11], [7.602, 2.498, 17.502], [10.086, 0.702, 13.577], [4.591, 0.436, 14.926], [0.12, 2.842, 14.564], [4.762, 7.902, 19.193], [5.186, 9.544, 17.315], [8.756, 1.211, 17.361], [4.883, 6.202, 21.139], [4.67, 4.615, 19.13], [7.275, 7.871, 19.105], [1.05, 0.601, 15.19], [0.961, 7.58, 14.707], [10.007, 0.887, 19.091], [0.053, 2.25, 17.213], [3.845, 1.009, 16.98], [0.358, 7.804, 16.455], [5.299, 0.279, 13.321], [3.447, 2.193, 10.28], [5.521, 6.209, 17.311], [2.379, 2.73, 16.143], [1.611, 3.754, 13.21]]}, "structure_after_r2SCAN": {"cell_angstrom": [10.5, 10.5, 30.0], "elements": "O O O O O Si Si O O O O O O O Si O O Si O O O Si Si Si Si O O Si O O O Si O Si O O O O O O O Si O O O Si O Si O O Si Si O O Si O Si O O Si Si O O O Si O Si O O Si O Si O O O O Hf Hf O Hf Hf O O O O O O O O Hf O O Hf Hf O Hf O Hf Hf O O O Hf O Hf Hf O Hf O Hf O O O O Hf O Hf Hf O Hf O Hf O Hf O O O O O O O O O O O O O O O Hf Hf Hf O O Mo Y O O O O Y O O O O Mo O O O O O O O Y Mo Mo O O O Y", "tags": "00010000110000011110000101110100111110010010011010111110110100111001111021121221221111122221212221111121122211212212122211121112221211222121211211111111111111111111111111", "positions_angstrom": [[8.595, 2.858, 5.213], [7.49, 2.323, 7.524], [4.572, 2.184, 7.808], [4.529, 6.481, 11.833], [8.938, 7.068, 8.465], [7.246, 3.088, 6.114], [4.482, 1.883, 6.219], [7.182, 4.684, 6.397], [7.856, 3.112, 11.736], [4.69, 0.046, 9.504], [0.291, 10.341, 7.878], [3.583, 8.041, 5.761], [9.866, 8.601, 6.172], [5.073, 6.066, 6.326], [10.054, 2.414, 5.816], [10.126, 4.536, 11.538], [3.37, 4.097, 12.413], [4.712, 1.661, 9.33], [2.108, 0.061, 10.101], [5.875, 2.416, 5.535], [7.478, 7.368, 6.363], [3.532, 6.531, 6.365], [8.811, 2.454, 8.446], [3.997, 7.981, 11.969], [6.568, 6.095, 6.9], [8.884, 3.741, 9.361], [3.445, 8.377, 10.487], [2.501, 1.266, 11.141], [2.935, 6.519, 7.886], [3.443, 4.982, 9.905], [10.207, 0.818, 5.478], [3.209, 9.513, 6.349], [5.66, 4.366, 11.154], [0.351, 2.026, 15.361], [9.038, 9.303, 12.601], [1.236, 1.947, 11.851], [8.992, 1.15, 9.379], [2.65, 5.409, 5.552], [6.499, 6.269, 8.521], [6.125, 2.103, 10.005], [4.184, 0.282, 5.974], [2.167, 3.931, 6.093], [1.018, 5.772, 9.65], [8.343, 9.506, 7.99], [10.048, 2.59, 7.426], [7.705, 6.761, 9.528], [6.946, 0.358, 13.179], [9.527, 10.202, 8.888], [7.935, 5.618, 10.644], [0.786, 3.398, 5.389], [4.176, 4.965, 11.359], [9.068, 8.52, 11.235], [9.935, 9.401, 10.184], [5.112, 9.08, 12.418], [0.406, 5.95, 11.126], [2.064, 4.099, 7.727], [3.32, 9.655, 9.505], [3.478, 0.6, 12.268], [1.741, 9.798, 5.754], [8.667, 4.222, 10.862], [8.673, 8.107, 7.196], [3.147, 9.31, 7.951], [9.968, 7.18, 11.348], [2.847, 7.932, 13.135], [1.905, 6.776, 13.751], [3.262, 2.797, 5.688], [2.335, 5.307, 8.798], [7.654, 8.083, 10.494], [2.295, 5.508, 14.685], [6.231, 2.906, 11.412], [1.456, 5.955, 12.359], [0.245, 10.005, 6.288], [3.128, 2.502, 24.258], [4.243, 2.574, 20.546], [9.445, 7.733, 18.738], [0.686, 2.501, 24.318], [8.121, 0.656, 20.248], [1.836, 4.251, 23.893], [8.336, 7.75, 22.304], [0.302, 9.425, 18.922], [9.747, 6.0, 22.794], [8.376, 9.506, 24.254], [4.232, 9.524, 20.628], [9.453, 5.99, 20.633], [1.432, 7.729, 18.738], [4.292, 2.669, 16.877], [1.68, 0.772, 18.388], [8.376, 2.505, 24.257], [5.934, 2.503, 24.311], [1.835, 0.75, 23.892], [5.616, 0.753, 22.493], [6.949, 5.995, 20.488], [7.082, 4.252, 23.885], [2.778, 4.238, 20.231], [0.686, 9.499, 24.317], [9.749, 2.502, 22.788], [8.338, 0.759, 22.3], [0.233, 2.542, 18.9], [2.925, 0.778, 20.14], [4.443, 0.772, 18.692], [1.502, 4.21, 18.404], [0.121, 9.234, 16.842], [1.835, 7.749, 23.894], [5.142, 7.684, 14.755], [0.195, 6.007, 18.955], [4.497, 6.003, 22.784], [5.611, 4.253, 22.494], [7.082, 7.752, 23.886], [2.688, 7.957, 15.958], [5.358, 2.771, 18.636], [3.088, 0.753, 22.306], [6.93, 9.524, 20.471], [5.935, 6.003, 24.31], [3.128, 9.505, 24.264], [8.058, 7.718, 20.187], [3.087, 7.757, 22.307], [2.796, 7.76, 20.226], [7.085, 0.753, 23.884], [0.364, 0.752, 22.502], [9.751, 9.5, 22.787], [0.199, 6.206, 16.839], [8.036, 4.216, 20.154], [1.677, 2.481, 20.35], [4.498, 2.502, 22.785], [6.982, 2.296, 19.966], [9.482, 4.219, 18.764], [9.488, 2.458, 20.626], [0.362, 4.253, 22.507], [0.688, 6.0, 24.325], [3.131, 6.003, 24.261], [9.522, 9.509, 20.615], [5.936, 9.503, 24.312], [8.239, 0.459, 15.471], [1.734, 9.596, 20.379], [8.333, 4.258, 22.302], [3.084, 4.256, 22.304], [8.376, 6.002, 24.265], [7.23, 10.538, 18.157], [0.364, 7.747, 22.505], [5.495, 9.407, 18.95], [4.497, 9.503, 22.788], [5.462, 6.062, 19.012], [1.663, 5.93, 20.407], [5.613, 7.754, 22.495], [4.385, 7.781, 16.254], [2.976, 4.43, 16.588], [8.601, 7.702, 15.67], [5.44, 2.172, 12.58], [6.602, 4.398, 18.654], [7.071, 2.412, 17.052], [9.274, 0.742, 13.296], [4.613, 0.415, 14.743], [-0.378, 2.875, 14.194], [4.141, 7.792, 18.736], [4.858, 9.462, 16.929], [8.225, 1.129, 17.04], [4.206, 6.032, 20.663], [4.074, 4.4, 18.71], [6.648, 7.712, 18.648], [0.376, 0.537, 14.784], [0.542, 7.511, 14.3], [9.498, 0.768, 18.685], [-0.515, 2.151, 16.796], [3.354, 0.799, 16.564], [-0.25, 7.706, 15.96], [5.197, 0.333, 13.101], [3.455, 2.233, 10.196], [4.701, 6.055, 16.909], [1.869, 2.603, 15.636], [1.436, 3.715, 13.114]]}, "run_times": ["melt and quench of 2 cells with the learned potential PET-MAD, 64 runs (170 atoms): 2,051 to 5,493 s each on 4 vCPUs (AMD EPYC, Intel Xeon).", "r²SCAN relaxation, 128 runs (170 atoms): 131 to 1,350 s each on 16 vCPUs (AMD EPYC, Intel Xeon).", "HSE06 single point, 4 runs (170 atoms): 487 to 845 s each on 16 vCPUs (AMD EPYC, Intel Xeon)."]}